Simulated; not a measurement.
{"formula": "C5H4AgN5O4", "space_group": "P2_1/c", "property": "electric field gradients and quadrupole couplings", "method": {"name": "r²SCAN+rVV10", "program": "dft", "known_error": "In our tests on 74 crystals, 83 quadrupole couplings of various elements lay typically 10% from the measured ones, and within 25% four times in five, though small ones can be far off."}, "notes": ["The gradients are for atoms at rest. Vzz is the tensor's principal value of largest size. A coupling is the size of eQVzz/h, for the isotope's tabulated quadrupole moment Q (Stone, IAEA, INDC(NDS)-0833, 2021). A site's number counts its element's sites in the structure's order.", "Our tests had no ²H, and no ¹⁴N in a molecule. Where water or a CH₃, NH₃ or NH₄ group turns, a measured coupling is an average, and can be far smaller.", "The remaining notes are on the crystal's structure and ground state.", "r²SCAN+rVV10 puts Cu's and Ag's filled d levels too high, so such a compound's gap is typically 0.6 to 1.1 eV too narrow, and can close."], "caution": "Some of these results are doubtful; see the notes after them.", "structure": {"cell": {"a": 5.302, "b": 17.689, "c": 8.59, "beta": 97.07}, "sites": [["Ag", "4e", 0.2147, 0.0535, 0.4704], ["C", "4e", 0.0173, 0.575, 0.726], ["C", "4e", 0.0839, 0.1572, 0.9927], ["C", "4e", 0.2735, 0.1861, 0.9177], ["C", "4e", 0.3125, 0.1572, 0.768], ["C", "4e", 0.322, 0.5156, 0.6448], ["O", "4e", 0.2328, 0.7089, 0.1992], ["O", "4e", 0.2632, 0.5894, 0.1456], ["O", "4e", 0.3956, 0.1571, 0.3045], ["O", "4e", 0.4953, 0.1811, 0.691], ["N", "4e", 0.059, 0.6014, 0.5813], ["N", "4e", 0.1673, 0.1023, 0.6975], ["N", "4e", 0.1859, 0.5205, 0.7678], ["N", "4e", 0.2543, 0.563, 0.5282], ["N", "4e", 0.3681, 0.6507, 0.1798], ["H", "4e", 0.0381, 0.1744, 0.1069], ["H", "4e", 0.3918, 0.2312, 0.9707], ["H", "4e", 0.4771, 0.0238, 0.1423], ["H", "4e", 0.4058, 0.7263, 0.756]], "relaxed_in": "r²SCAN+rVV10", "starting_structure": "a measured one from the Crystallography Open Database"}, "values": {"sites": {"Ag": {"Vzz_1e21_V_per_m2": -18.2, "asymmetry": 0.26}, "C1": {"Vzz_1e21_V_per_m2": -1.53, "asymmetry": 0.1}, "C2": {"Vzz_1e21_V_per_m2": -3.77, "asymmetry": 0.48}, "C3": {"Vzz_1e21_V_per_m2": 1.64, "asymmetry": 0.82}, "C4": {"Vzz_1e21_V_per_m2": -2.54, "asymmetry": 0.93}, "C5": {"Vzz_1e21_V_per_m2": -2.82, "asymmetry": 0.7}, "O1": {"Vzz_1e21_V_per_m2": 22.0, "asymmetry": 0.55, "isotope": "17O", "quadrupole_coupling_size_MHz": 13.6, "highest_NQR_line_MHz": 3.88}, "O2": {"Vzz_1e21_V_per_m2": 20.8, "asymmetry": 0.93, "isotope": "17O", "quadrupole_coupling_size_MHz": 12.9, "highest_NQR_line_MHz": 3.45}, "O3": {"Vzz_1e21_V_per_m2": 21.2, "asymmetry": 0.85, "isotope": "17O", "quadrupole_coupling_size_MHz": 13.1, "highest_NQR_line_MHz": 3.55}, "O4": {"Vzz_1e21_V_per_m2": 13.4, "asymmetry": 0.22, "isotope": "17O", "quadrupole_coupling_size_MHz": 8.3, "highest_NQR_line_MHz": 2.47}, "N1": {"Vzz_1e21_V_per_m2": -5.22, "asymmetry": 0.7, "Vzz_axis": "at 90° to its shortest bond (to C)", "isotope": "14N", "quadrupole_coupling_size_MHz": 2.58, "highest_NQR_line_MHz": 2.38}, "N2": {"Vzz_1e21_V_per_m2": 4.64, "asymmetry": 0.98, "isotope": "14N", "quadrupole_coupling_size_MHz": 2.29, "highest_NQR_line_MHz": 2.28}, "N3": {"Vzz_1e21_V_per_m2": -4.34, "asymmetry": 1.0, "isotope": "14N", "quadrupole_coupling_size_MHz": 2.14, "highest_NQR_line_MHz": 2.14}, "N4": {"Vzz_1e21_V_per_m2": 9.21, "asymmetry": 0.81, "Vzz_axis": "at 59° to its shortest bond (to C)", "isotope": "14N", "quadrupole_coupling_size_MHz": 4.55, "highest_NQR_line_MHz": 4.34}, "N5": {"Vzz_1e21_V_per_m2": 0.58, "asymmetry": 0.55, "Vzz_axis": "towards a neighbouring O", "isotope": "14N", "quadrupole_coupling_size_MHz": 0.285, "highest_NQR_line_MHz": 0.253}, "H1": {"Vzz_1e21_V_per_m2": 2.69, "asymmetry": 0.08, "isotope": "2H", "quadrupole_coupling_size_MHz": 0.186, "highest_NQR_line_MHz": 0.143}, "H2": {"Vzz_1e21_V_per_m2": 2.87, "asymmetry": 0.1, "isotope": "2H", "quadrupole_coupling_size_MHz": 0.199, "highest_NQR_line_MHz": 0.154}, "H3": {"Vzz_1e21_V_per_m2": 2.7, "asymmetry": 0.08, "isotope": "2H", "quadrupole_coupling_size_MHz": 0.187, "highest_NQR_line_MHz": 0.144}, "H4": {"Vzz_1e21_V_per_m2": 1.81, "asymmetry": 0.17, "isotope": "2H", "quadrupole_coupling_size_MHz": 0.125, "highest_NQR_line_MHz": 0.099}}}, "ground_state": {"method": "r²SCAN+rVV10", "program": "dft", "energy_above_hull_meV_per_atom": 412, "magnetic_order": "none"}, "notes_on_the_results": {"notes": ["By Löwdin's projections, N1's p orbital along the axis of Vzz holds 1.44 electrons, and the two across it 1.15 each on average; N2's p orbital along the axis of Vzz holds 1.13 electrons, and the two across it 1.44 each on average; N4's p orbital along the axis of Vzz holds 0.96 electrons, and the two across it 1.42 each on average. These counts move charge from anions to cations, so they compare only between sites with like neighbours, and to about 0.03 electron. In our tests such counts followed large changes of a gradient, but not always those of about 10%.", "Where the asymmetry is near 1, Vzz's sign and axis say little.", "The remaining notes are on the crystal's structure and ground state.", "Its volume ends 6% smaller than in the measured structure from which it began. The calculation leaves out thermal and zero-point expansion."]}, "run_times": {"this_property": ["r²SCAN+rVV10 single point with electric field gradients (76 atoms, 56 k-points): 22 s on 16 vCPUs (AMD EPYC).", "r²SCAN+rVV10 single point (76 atoms, 56 k-points): 38 s on 16 vCPUs (AMD EPYC).", "Together these used 16 vCPU-minutes."]}}